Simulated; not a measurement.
{"material": "RuAl(110) on LaScO₃(010) (orthorhombic perovskite structure)", "family": "metal films on oxides and halides", "design": {"metal": "RuAl(110)", "substrate": "LaScO3(010)"}, "interface": "RuAl(110) on LaScO₃(010) (orthorhombic perovskite structure)", "metal_structure": "caesium chloride", "model": "A clean film on a clean face, at 0 K. It is strained to a common cell with at least six of its atoms to a layer, and never to a smaller one or a multiple of that, even where the two lattices match, so it usually meets the face at many different sites. The work of adhesion is the work to part them, or twice the metal's surface energy if that is less. The contact angle follows from it by the Young–Dupré equation.", "method": "r²SCAN+rVV10 with PAW at 450 eV, in the DFT code. The learned potential PET-MAD searched for the face's reconstruction and the film's placing, and DFT relaxed the lowest that it found, with the ceramic's lower half held and the film's outer layers rigid. There is no dipole correction. The ceramic's surface energy is that of the lowest reconstruction that PET-MAD found in short searches of the face's smallest cell and of larger ones, by r²SCAN+rVV10, with its own PAW datasets and a smooth cutoff centred on 540 eV. It was relaxed on the slab's top, and the underside's share was taken off, so that the value is for a slab with it on both faces. A longer search might lower it. Each material's crystal, the ceramic's surface energy, the metal's and an insulator's band edges were calculated once beforehand, and aren't among this design's timed runs. The crystals and edges are from the DFT code, and a surface energy whose method isn't given above is from the DFT code.", "check_against_measurements": {"summary": "The work of adhesion was compared with published wetting, mostly read at second hand (Harding 1970, Ogino 1973, Li 1992, Gladkikh 2015, and others). Nearly all is of liquid drops, whose works were divided by 0.78, the median ratio of the liquids' measured tensions to the calculated surface energies. On 46 pairs, changes were 0.73 J/m² off, against 0.84 for predicting none, but changes of substrate alone were no better than predicting none, and Fe, Co and Ni on silica came out about 1 J/m² too low. So the least change is supported only for a change of metal. A single contact angle, fitted to all pairs, does better, at 0.60. Pairs that reacted in the laboratory were left out, though some are allowed here, such as Ti on MgO. The angle was not scored, and the height and the barrier are unchecked. Three pairs that were found later, on Y₂O₃ and BaTiO₃, were missed by 0.4 to 0.6 J/m², and leave those figures nearly as they are. Only 16 of the listed crystals were compared, so the rest are unchecked, as are films of Sb, Bi and compounds.", "properties": {"work of adhesion": {"bar": "missed, with an error in a change of 0.73 J/m² where at most 0.45 was allowed, and 73% of signs right where 80% were needed", "least_change_taken_as_resolved": "0.8 J/m²"}}, "failed": {"a work of adhesion's change between two substrates": "an error in a change of 0.68 J/m², against a bar of 0.45 and 0.60 for predicting no change"}}, "warnings": ["This face is polar, so half of its outermost plane was moved to the slab's other side. A real one may be compensated otherwise.", "The film is perfectly ordered, and none of its elements is let gather at a face. Its contact angle is only formal."], "caution": "Some of these results are doubtful; see the notes after them.", "work_of_adhesion_J_per_m2": null, "work_to_part_J_per_m2": null, "work_to_part_before_sides_relax_J_per_m2": null, "work_to_part_by_PET_MAD_J_per_m2": null, "given_back_as_sides_relax_J_per_m2": null, "contact_angle_degrees": null, "metal_surface_energy_J_per_m2": 2.7, "ceramic_surface_energy_mean_of_both_faces_J_per_m2": 1.75, "first_layer_above_highest_ceramic_atom_angstrom": 1.52, "first_layer_to_nearest_ceramic_atom": {"Al–Sc": {"least_angstrom": 2.58, "mean_angstrom": 3.22, "film_atoms": 8, "film_atoms_near_the_least": 2, "near_means_within_angstrom": 0.35}, "Al–O": {"least_angstrom": 1.86, "mean_angstrom": 2.88, "film_atoms": 8, "film_atoms_near_the_least": 3, "near_means_within_angstrom": 0.35}, "Al–La": {"least_angstrom": 3.2, "mean_angstrom": 4.12, "film_atoms": 8, "film_atoms_near_the_least": 1, "near_means_within_angstrom": 0.35}, "Ru–Sc": {"least_angstrom": 2.51, "mean_angstrom": 3.01, "film_atoms": 8, "film_atoms_near_the_least": 2, "near_means_within_angstrom": 0.35}, "Ru–O": {"least_angstrom": 2.19, "mean_angstrom": 2.75, "film_atoms": 8, "film_atoms_near_the_least": 3, "near_means_within_angstrom": 0.35}, "Ru–La": {"least_angstrom": 4.08, "mean_angstrom": 4.25, "film_atoms": 8, "film_atoms_near_the_least": 6, "near_means_within_angstrom": 0.35}}, "in_the_top_angstrom_of_a_cell_of_the_bare_face": "1 Sc and 2 O, for the reconstruction under the film", "area_angstrom2": 98.2, "film_principal_strains": [0.0091, -0.03], "angle_as_laid_between_film_shortest_in_plane_bond_and_face_shortest_repeat_degrees": 34.2, "k_mesh": [5, 2, 1], "electron_barrier_with_HSE06_edges_eV": null, "ceramic_HSE06_gap_on_its_mesh_eV": 5.86, "barrier_range_over_the_middle_atoms_eV": null, "barrier_definition": "The bulk's HSE06 conduction edge, lined up on the electrostatic potential at the slab's middle atoms, less the slab's r²SCAN+rVV10 Fermi level. The range is the span of those atoms' line-ups. That span is between single sites of a thin, relaxed slab, and isn't the mean's error. In 173 test designs the innermost atoms alone moved the mean by at most about 0.25 eV.", "bulk_HSE06_and_r2SCAN_edges_seconds_on_16_CPUs": 309, "crystals": ["LaScO₃ is indexed in Pnma, with a = 5.776 Å, b = 8.071 Å, c = 5.665 Å, as DFT relaxed it. It started from the Crystallography Open Database's entry 1532823, which PET-MAD relaxed first.", "RuAl is indexed in Pm-3m, with a = 2.977 Å, as DFT relaxed it. It started from the Crystallography Open Database's entry 1527371, which PET-MAD relaxed first."], "structure_relaxed_by_PET_MAD": {"cell_angstrom": [[0.0, 5.776, 0.0], [-16.994, 0.0, 0.0], [0.0, 0.0, 35.422]], "elements": ["Sc", "Sc", "Sc", "O", "O", "O", "O", "O", "O", "La", "La", "La", "La", "La", "La", "O", "O", "O", "O", "O", "O", "O", "O", "O", "O", "O", "O", "Sc", "Sc", "Sc", "Sc", "Sc", "Sc", "O", "O", "O", "O", "O", "O", "La", "La", "La", "La", "La", "La", "O", "O", "O", "O", "O", "O", "O", "O", "O", "O", "O", "O", "Sc", "Sc", "Sc", "Sc", "Sc", "Sc", "O", "O", "O", "O", "O", "O", "La", "La", "La", "La", "La", "La", "O", "O", "O", "O", "O", "O", "O", "O", "O", "O", "O", "O", "Sc", "Sc", "Sc", "Sc", "Sc", "Sc", "O", "O", "O", "O", "O", "O", "La", "La", "La", "La", "La", "La", "O", "O", "O", "O", "O", "O", "O", "O", "O", "O", "O", "O", "Sc", "Sc", "Sc", "Al", "Al", "Al", "Al", "Al", "Al", "Al", "Al", "Ru", "Ru", "Ru", "Ru", "Ru", "Ru", "Ru", "Ru", "Al", "Al", "Al", "Al", "Al", "Al", "Al", "Al", "Ru", "Ru", "Ru", "Ru", "Ru", "Ru", "Ru", "Ru", "Al", "Al", "Al", "Al", "Al", "Al", "Al", "Al", "Ru", "Ru", "Ru", "Ru", "Ru", "Ru", "Ru", "Ru", "Al", "Al", "Al", "Al", "Al", "Al", "Al", "Al", "Ru", "Ru", "Ru", "Ru", "Ru", "Ru", "Ru", "Ru"], "positions_angstrom": [[-8.589, 2.979, 5.5], [-2.924, 2.979, 5.5], [-14.254, 2.979, 5.5], [-9.936, 1.767, 5.837], [-4.271, 1.767, 5.837], [-15.6, 1.767, 5.837], [-9.547, 4.508, 5.894], [-3.883, 4.508, 5.894], [-15.212, 4.508, 5.894], [-8.633, 0.258, 7.429], [-2.969, 0.258, 7.429], [-14.298, 0.258, 7.429], [-11.15, 3.242, 7.424], [-5.485, 3.242, 7.424], [-16.814, 3.242, 7.424], [-7.783, 2.675, 7.278], [-2.118, 2.675, 7.278], [-13.447, 2.675, 7.278], [-6.37, 5.476, 7.501], [-0.705, 5.476, 7.501], [-12.034, 5.476, 7.501], [-9.67, 4.567, 9.017], [-4.006, 4.567, 9.017], [-15.335, 4.567, 9.017], [-10.138, 1.709, 8.992], [-4.473, 1.709, 8.992], [-15.802, 1.709, 8.992], [-8.462, 2.889, 9.463], [-2.798, 2.889, 9.463], [-14.127, 2.889, 9.463], [-11.384, 0.015, 9.402], [-5.719, 0.015, 9.402], [-0.055, 0.015, 9.402], [-7.339, 1.208, 9.883], [-1.674, 1.208, 9.883], [-13.004, 1.208, 9.883], [-6.839, 4.072, 9.923], [-1.174, 4.072, 9.923], [-12.503, 4.072, 9.923], [-8.449, 5.53, 11.47], [-2.785, 5.53, 11.47], [-14.114, 5.53, 11.47], [-5.719, 2.636, 11.471], [-0.055, 2.636, 11.471], [-11.384, 2.636, 11.471], [-9.04, 3.058, 11.447], [-3.376, 3.058, 11.447], [-14.705, 3.058, 11.447], [-10.779, 0.185, 11.461], [-5.114, 0.185, 11.461], [-16.444, 0.185, 11.461], [-6.822, 4.068, 13.063], [-1.158, 4.068, 13.063], [-12.487, 4.068, 13.063], [-7.339, 1.18, 13.063], [-1.675, 1.18, 13.063], [-13.004, 1.18, 13.063], [-11.329, 0.0, 13.481], [-5.665, 0.0, 13.481], [0.0, 0.0, 13.481], [-8.497, 2.888, 13.481], [-2.832, 2.888, 13.481], [-14.161, 2.888, 13.481], [-10.159, 1.685, 13.934], [-4.497, 1.692, 13.916], [-15.818, 1.686, 13.928], [-9.668, 4.578, 13.917], [-4.002, 4.581, 13.902], [-15.327, 4.572, 13.912], [-8.569, 0.251, 15.508], [-2.912, 0.25, 15.488], [-14.229, 0.234, 15.478], [-11.233, 3.135, 15.498], [-5.605, 3.139, 15.475], [-16.945, 3.124, 15.473], [-7.959, 2.688, 15.543], [-2.256, 2.683, 15.508], [-13.574, 2.669, 15.526], [-6.255, 5.586, 15.524], [-0.539, 5.578, 15.517], [-11.902, 5.581, 15.544], [-9.706, 4.587, 17.035], [-4.052, 4.569, 16.986], [-15.297, 4.592, 17.096], [-10.2, 1.7, 17.17], [-4.495, 1.676, 17.021], [-15.844, 1.706, 17.102], [-8.53, 2.913, 17.591], [-2.897, 2.887, 17.554], [-14.145, 2.841, 17.541], [-11.323, 5.771, 17.532], [-5.654, 5.801, 17.522], [-16.973, 5.767, 17.482], [-7.313, 1.235, 18.101], [-1.631, 1.195, 18.026], [-12.995, 1.15, 18.09], [-6.894, 4.172, 18.086], [-1.18, 4.117, 17.981], [-12.472, 4.067, 18.074], [-8.346, 5.476, 19.721], [-2.633, 5.422, 19.611], [-14.036, 5.324, 19.597], [-5.786, 2.678, 19.61], [-0.013, 2.629, 19.424], [-11.356, 2.622, 19.607], [-9.228, 3.244, 19.506], [-3.534, 3.27, 19.44], [-14.768, 3.158, 19.474], [-10.778, 0.194, 19.714], [-4.907, 0.255, 19.536], [-16.292, 0.16, 19.597], [-6.781, 4.199, 21.178], [-1.056, 4.062, 21.134], [-12.558, 3.91, 21.406], [-6.967, 1.237, 21.221], [-1.308, 1.367, 21.223], [-12.961, 1.124, 21.862], [-11.397, 5.584, 21.582], [-5.572, 5.69, 21.38], [0.087, 5.695, 21.476], [-18.016, 2.756, 22.484], [-13.42, 2.82, 22.717], [-9.164, 2.762, 23.564], [-21.93, 2.755, 23.594], [-17.772, 5.662, 23.941], [-13.707, 5.824, 23.464], [-9.174, 5.642, 23.609], [-21.937, 5.651, 23.877], [-19.863, 4.244, 23.545], [-15.647, 4.138, 23.534], [-11.3, 4.137, 23.61], [-7.049, 4.186, 23.346], [-19.883, 1.27, 23.478], [-15.813, 1.588, 23.572], [-11.286, 1.354, 23.623], [-7.058, 1.324, 23.352], [-19.853, 2.759, 25.625], [-15.556, 2.803, 25.753], [-11.311, 2.777, 25.739], [-7.098, 2.77, 25.602], [-19.839, 5.668, 25.707], [-15.583, 5.682, 25.681], [-11.333, 5.657, 25.688], [-7.095, 5.656, 25.613], [-17.711, 4.154, 25.755], [-13.47, 4.227, 25.568], [-9.184, 4.215, 25.692], [-21.98, 4.185, 25.754], [-17.704, 1.396, 25.76], [-13.468, 1.378, 25.61], [-9.185, 1.326, 25.686], [-21.981, 1.35, 25.751], [-17.711, 2.776, 27.817], [-13.462, 2.776, 27.817], [-9.214, 2.776, 27.817], [-21.959, 2.776, 27.817], [-17.711, 5.664, 27.817], [-13.462, 5.664, 27.817], [-9.214, 5.664, 27.817], [-21.959, 5.664, 27.817], [-19.835, 4.22, 27.817], [-15.587, 4.22, 27.817], [-11.338, 4.22, 27.817], [-7.09, 4.22, 27.817], [-19.835, 1.333, 27.817], [-15.587, 1.333, 27.817], [-11.338, 1.333, 27.817], [-7.09, 1.333, 27.817], [-19.835, 2.776, 29.922], [-15.587, 2.776, 29.922], [-11.338, 2.776, 29.922], [-7.09, 2.776, 29.922], [-19.835, 5.664, 29.922], [-15.587, 5.664, 29.922], [-11.338, 5.664, 29.922], [-7.09, 5.664, 29.922], [-17.711, 4.22, 29.922], [-13.462, 4.22, 29.922], [-9.214, 4.22, 29.922], [-21.959, 4.22, 29.922], [-17.711, 1.333, 29.922], [-13.462, 1.333, 29.922], [-9.214, 1.333, 29.922], [-21.959, 1.333, 29.922]]}, "structure_relaxed_by_DFT": {"cell_angstrom": [[0.0, 5.776, 0.0], [-16.994, 0.0, 0.0], [0.0, 0.0, 35.422]], "elements": ["Sc", "Sc", "Sc", "O", "O", "O", "O", "O", "O", "La", "La", "La", "La", "La", "La", "O", "O", "O", "O", "O", "O", "O", "O", "O", "O", "O", "O", "Sc", "Sc", "Sc", "Sc", "Sc", "Sc", "O", "O", "O", "O", "O", "O", "La", "La", "La", "La", "La", "La", "O", "O", "O", "O", "O", "O", "O", "O", "O", "O", "O", "O", "Sc", "Sc", "Sc", "Sc", "Sc", "Sc", "O", "O", "O", "O", "O", "O", "La", "La", "La", "La", "La", "La", "O", "O", "O", "O", "O", "O", "O", "O", "O", "O", "O", "O", "Sc", "Sc", "Sc", "Sc", "Sc", "Sc", "O", "O", "O", "O", "O", "O", "La", "La", "La", "La", "La", "La", "O", "O", "O", "O", "O", "O", "O", "O", "O", "O", "O", "O", "Sc", "Sc", "Sc", "Al", "Al", "Al", "Al", "Al", "Al", "Al", "Al", "Ru", "Ru", "Ru", "Ru", "Ru", "Ru", "Ru", "Ru", "Al", "Al", "Al", "Al", "Al", "Al", "Al", "Al", "Ru", "Ru", "Ru", "Ru", "Ru", "Ru", "Ru", "Ru", "Al", "Al", "Al", "Al", "Al", "Al", "Al", "Al", "Ru", "Ru", "Ru", "Ru", "Ru", "Ru", "Ru", "Ru", "Al", "Al", "Al", "Al", "Al", "Al", "Al", "Al", "Ru", "Ru", "Ru", "Ru", "Ru", "Ru", "Ru", "Ru"], "positions_angstrom": [[-8.589, 2.979, 5.5], [-2.924, 2.979, 5.5], [-14.254, 2.979, 5.5], [-9.936, 1.767, 5.837], [-4.271, 1.767, 5.837], [-15.6, 1.767, 5.837], [-9.547, 4.508, 5.894], [-3.883, 4.508, 5.894], [-15.212, 4.508, 5.894], [-8.633, 0.258, 7.429], [-2.969, 0.258, 7.429], [-14.298, 0.258, 7.429], [-11.15, 3.242, 7.424], [-5.485, 3.242, 7.424], [-16.814, 3.242, 7.424], [-7.783, 2.675, 7.278], [-2.118, 2.675, 7.278], [-13.447, 2.675, 7.278], [-6.37, 5.476, 7.501], [-0.705, 5.476, 7.501], [-12.034, 5.476, 7.501], [-9.67, 4.567, 9.017], [-4.006, 4.567, 9.017], [-15.335, 4.567, 9.017], [-10.138, 1.709, 8.992], [-4.473, 1.709, 8.992], [-15.802, 1.709, 8.992], [-8.462, 2.889, 9.463], [-2.798, 2.889, 9.463], [-14.127, 2.889, 9.463], [-11.384, 0.015, 9.402], [-5.719, 0.015, 9.402], [-0.055, 0.015, 9.402], [-7.339, 1.208, 9.883], [-1.674, 1.208, 9.883], [-13.004, 1.208, 9.883], [-6.839, 4.072, 9.923], [-1.174, 4.072, 9.923], [-12.503, 4.072, 9.923], [-8.449, 5.53, 11.47], [-2.785, 5.53, 11.47], [-14.114, 5.53, 11.47], [-5.719, 2.636, 11.471], [-0.055, 2.636, 11.471], [-11.384, 2.636, 11.471], [-9.04, 3.058, 11.447], [-3.376, 3.058, 11.447], [-14.705, 3.058, 11.447], [-10.779, 0.185, 11.461], [-5.114, 0.185, 11.461], [-16.444, 0.185, 11.461], [-6.822, 4.068, 13.063], [-1.158, 4.068, 13.063], [-12.487, 4.068, 13.063], [-7.339, 1.18, 13.063], [-1.675, 1.18, 13.063], [-13.004, 1.18, 13.063], [-11.329, 0.0, 13.481], [-5.665, 0.0, 13.481], [0.0, 0.0, 13.481], [-8.497, 2.888, 13.481], [-2.832, 2.888, 13.481], [-14.161, 2.888, 13.481], [-10.163, 1.698, 13.92], [-4.5, 1.702, 13.907], [-15.82, 1.696, 13.915], [-9.663, 4.587, 13.907], [-3.998, 4.59, 13.89], [-15.325, 4.58, 13.903], [-8.554, 0.254, 15.507], [-2.902, 0.255, 15.483], [-14.21, 0.236, 15.471], [-11.226, 3.143, 15.502], [-5.609, 3.145, 15.477], [-16.951, 3.13, 15.468], [-7.97, 2.71, 15.534], [-2.263, 2.706, 15.498], [-13.57, 2.691, 15.508], [-6.239, 5.613, 15.517], [-0.527, 5.602, 15.508], [-11.879, 5.603, 15.539], [-9.68, 4.6, 17.049], [-4.035, 4.58, 16.985], [-15.273, 4.604, 17.109], [-10.196, 1.709, 17.197], [-4.499, 1.693, 17.038], [-15.836, 1.717, 17.096], [-8.513, 2.912, 17.585], [-2.89, 2.89, 17.548], [-14.125, 2.831, 17.52], [-11.303, 5.768, 17.53], [-5.642, 5.796, 17.517], [-16.959, 5.774, 17.47], [-7.319, 1.208, 18.062], [-1.627, 1.19, 17.985], [-13.005, 1.116, 18.029], [-6.865, 4.144, 18.03], [-1.162, 4.106, 17.931], [-12.44, 4.036, 18.018], [-8.341, 5.49, 19.712], [-2.613, 5.439, 19.584], [-14.038, 5.327, 19.523], [-5.762, 2.675, 19.58], [0.013, 2.644, 19.388], [-11.322, 2.625, 19.59], [-9.209, 3.234, 19.499], [-3.518, 3.271, 19.433], [-14.74, 3.134, 19.447], [-10.814, 0.164, 19.721], [-4.89, 0.245, 19.515], [-16.299, 0.155, 19.56], [-6.79, 4.208, 21.114], [-1.064, 4.075, 21.095], [-12.621, 3.906, 21.341], [-6.949, 1.228, 21.16], [-1.313, 1.367, 21.193], [-13.021, 1.124, 21.908], [-11.437, 5.572, 21.592], [-5.555, 5.672, 21.346], [0.094, 5.695, 21.449], [-18.015, 2.763, 22.419], [-13.581, 2.856, 22.552], [-9.182, 2.752, 23.489], [-21.949, 2.745, 23.588], [-17.789, 5.618, 23.908], [-13.841, 5.842, 23.402], [-9.215, 5.649, 23.599], [-21.948, 5.648, 23.856], [-19.891, 4.218, 23.517], [-15.683, 4.071, 23.511], [-11.353, 4.106, 23.621], [-7.062, 4.191, 23.367], [-19.901, 1.261, 23.409], [-15.89, 1.582, 23.614], [-11.346, 1.387, 23.614], [-7.076, 1.312, 23.346], [-19.876, 2.744, 25.61], [-15.548, 2.817, 25.748], [-11.328, 2.77, 25.745], [-7.116, 2.768, 25.578], [-19.845, 5.675, 25.677], [-15.596, 5.658, 25.667], [-11.339, 5.665, 25.682], [-7.114, 5.654, 25.599], [-17.749, 4.136, 25.724], [-13.46, 4.235, 25.516], [-9.212, 4.207, 25.64], [-21.988, 4.18, 25.726], [-17.708, 1.406, 25.699], [-13.473, 1.37, 25.563], [-9.208, 1.334, 25.641], [-21.997, 1.35, 25.72], [-17.731, 2.776, 27.775], [-13.482, 2.776, 27.775], [-9.234, 2.776, 27.775], [-21.979, 2.776, 27.775], [-17.731, 5.664, 27.775], [-13.482, 5.664, 27.775], [-9.234, 5.664, 27.775], [-21.979, 5.664, 27.775], [-19.855, 4.22, 27.775], [-15.607, 4.22, 27.775], [-11.358, 4.22, 27.775], [-7.11, 4.22, 27.775], [-19.855, 1.332, 27.775], [-15.607, 1.332, 27.775], [-11.358, 1.332, 27.775], [-7.11, 1.332, 27.775], [-19.855, 2.776, 29.88], [-15.607, 2.776, 29.88], [-11.358, 2.776, 29.88], [-7.11, 2.776, 29.88], [-19.855, 5.664, 29.88], [-15.607, 5.664, 29.88], [-11.358, 5.664, 29.88], [-7.11, 5.664, 29.88], [-17.731, 4.22, 29.88], [-13.482, 4.22, 29.88], [-9.234, 4.22, 29.88], [-21.979, 4.22, 29.88], [-17.731, 1.332, 29.88], [-13.482, 1.332, 29.88], [-9.234, 1.332, 29.88], [-21.979, 1.332, 29.88]]}, "notes_on_the_results": {"warnings": ["The first layer has been pulled out of shape. For 1 of its 8 Al, the nearest atom of the film's other layers is 3.56 Å away, against 2.55 Å as it was laid. Parting the film just behind that layer wasn't calculated.", "The ceramic's top, from which the height is taken, is at its highest O, and 0.45 Å above the bare face's. Of the atoms in its outer 1 Å, 2 of 6 O have risen by 0.28 to 0.79 Å, 1 of 3 Sc has risen by 0.14 Å and 1 of 3 Sc has sunk by 0.11 Å. The rest have kept their heights within 0.1 Å.", "The film wasn't laid on the reconstruction whose surface energy is given, but on a costlier one. On the lower one its height, its structure and any barrier could differ a good deal."], "why_null": "Values of work_of_adhesion_J_per_m2, work_to_part_J_per_m2, work_to_part_before_sides_relax_J_per_m2, work_to_part_by_PET_MAD_J_per_m2, given_back_as_sides_relax_J_per_m2, contact_angle_degrees, electron_barrier_with_HSE06_edges_eV and barrier_range_over_the_middle_atoms_eV that aren't known to be sound are left out."}, "run_times": ["search of a film's placings with PET-MAD (184 atoms): 168 s on 16 vCPUs (Intel Xeon).", "r²SCAN+rVV10 relaxation of a slab, 5 runs (64 to 184 atoms): 115 to 1,427 s each on 16 vCPUs (AMD EPYC, Intel Xeon).", "r²SCAN+rVV10 levels of a slab (184 atoms): 214 s on 16 vCPUs (Intel Xeon)."]}